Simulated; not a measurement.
{"material": "amorphous Al₀.₆Nd₀.₄O₁.₀₉N₀.₂₇ on GaN", "family": "amorphous insulators on GaN and silicon carbide", "design": {"channel": "GaN", "host": "Al", "guest": "Nd", "share": 0.4, "nitrogen": 0.2}, "what": "one periodic stack of amorphous Al₀.₆Nd₀.₄O₁.₀₉N₀.₂₇ and GaN(0001), with two interfaces", "formula": "Al30Ga120Nd20H18N136O60", "method": "Quenched from the melt with the learned potential PET-MAD, and partly relaxed in r²SCAN (our DFT code) with the channel's inner planes held. The barriers use this stack's line-up, HSE06 edges for the channel, and dielectric-dependent PBE0 edges for the vibrating glass. The channel is two mirrored halves, whose backs are capped with hydrogen and face each other across a gap.", "check_against_measurements": {"summary": "Barriers for holes were compared with 18 photoemission values from three groups, mostly of simple oxides on GaN. A change of insulator within one group's values was 0.63 eV off, against 1.03 eV for predicting no change, but among the metal oxides alone it was hardly better than predicting no change. Barriers for electrons failed the same check (1.6 eV off, no better than no change), and oxynitrides, the interface's own dipole and the other properties are unchecked.", "properties": {"barrier for holes": {"bar": "missed, with an error in a change of 0.63 eV, where 0.5 was allowed and predicting no change gives 1.03", "least_change_taken_as_resolved": "0.65 eV"}}, "failed": {"barrier for electrons": "an error in a change of 1.63 eV, against a bar of 0.50 and 1.60 for predicting no change"}}, "known_limit": "Against 12 measured cases on GaN and SiC, ten of this method's conduction edges were within about 0.8 eV, as often high as low. MgO's was about 3 eV too low, and that of an oxide of Al and Ti 1.5 eV too high. So a change in the barrier for electrons between insulators was no better than predicting none. Where our DFT code holds a lanthanide's 4f shell in the core, it uses pslibrary's PAW files with an added f projector. That projector was set by agreement with VASP, so a repeat in VASP isn't wholly independent.", "caveats": ["The learned potential treated Nd as La. DFT has Nd with its 4f shell in the core, so the edges leave out any 4f levels.", "By our own rule, a cell is partly crystallised if its cations' strongest Bragg peak is over half a perfect crystal's. Glassy ones have 0.15 to 0.4 of it, and some lie between.", "The hybrid's gaps of these glasses can miss those of real films by about 2 eV either way. Silica's is 9.9 eV against a measured 8.9 (Afanas'ev and Stesmans, 2000), and MgO's barriers on GaN are 2.3 eV for holes and 0.1 for electrons, against a measured 1.2 and 2.8 (Supardan and colleagues, 2019)."], "against_photoemission": "This very pair wasn't compared. In the check's Al₂O₃ on GaN, the insulator's conduction edge over the channel's valence edge is 0.13 eV above the median of 3 series of measurements (whose values span 0.8 eV), and the barrier for holes is within 0.1 eV of the median of 2 series of measurements (whose values span 0.8 eV). In the check's Al₀.₆₄Ti₀.₃₆O₁.₆₈ on GaN, the insulator's conduction edge over the channel's valence edge is 1.55 eV above one group's measured value, and the barrier for holes is 0.66 eV above one group's measured value. Nitrogen moves the valence edge, and this design may miss by another amount.", "quench_ps": 13.8, "partly_crystallised": false, "strongest_bragg_peak_of_the_cations": 0.206, "barriers_ev": {"electrons": 1.698, "holes": -0.094}, "r2scan_gap_at_one_k_point_ev": 1.339, "largest_force_left_ev_angstrom": 0.058, "structure_from_learned_potential": {"lattice_angstrom": [[9.567, 5.524, 0.0], [-9.567, 5.524, 0.0], [0.0, 0.0, 47.487]], "sites_fractional": [["Ga", 0.0017, 0.4976, 0.5937], ["Ga", 0.1665, 0.8301, 0.581], ["Ga", 0.0037, 0.0045, 0.5916], ["Ga", 0.1716, 0.3357, 0.5929], ["Ga", 0.3351, 0.6667, 0.5883], ["Ga", 0.3352, 0.1709, 0.5897], ["Ga", 0.5041, 0.5041, 0.5869], ["Ga", 0.6702, 0.8384, 0.5893], ["Ga", 0.4963, 0.9975, 0.5934], ["Ga", 0.6742, 0.3408, 0.5927], ["Ga", 0.8347, 0.668, 0.5934], ["Ga", 0.8434, 0.169, 0.5928], ["N", 0.1668, 0.6634, 0.5764], ["N", 0.3338, 0.001, 0.5767], ["N", 0.1681, 0.1684, 0.577], ["N", 0.3328, 0.4989, 0.5761], ["N", 0.5007, 0.8365, 0.5769], ["N", 0.5062, 0.3348, 0.5774], ["N", 0.6747, 0.6725, 0.5766], ["N", 0.8379, 0.0027, 0.5773], ["N", 0.6702, 0.1679, 0.5808], ["N", 0.838, 0.5042, 0.5781], ["N", 0.9999, 0.8348, 0.578], ["N", 0.0043, 0.3349, 0.578], ["Ga", 0.1659, 0.663, 0.5348], ["Ga", 0.3362, 0.0026, 0.5351], ["Ga", 0.1664, 0.1674, 0.5363], ["Ga", 0.332, 0.4985, 0.5355], ["Ga", 0.5003, 0.8343, 0.536], ["Ga", 0.5017, 0.3334, 0.536], ["Ga", 0.6686, 0.668, 0.5358], ["Ga", 0.8341, 0.0012, 0.5362], ["Ga", 0.6679, 0.1673, 0.5377], ["Ga", 0.8342, 0.5006, 0.537], ["Ga", 0.9967, 0.8334, 0.5355], ["Ga", 0.0006, 0.3334, 0.537], ["N", 0.0, 0.5, 0.5227], ["N", 0.1667, 0.8333, 0.5227], ["N", 0.0, 0.0, 0.5227], ["N", 0.1667, 0.3333, 0.5227], ["N", 0.3333, 0.6667, 0.5227], ["N", 0.3333, 0.1667, 0.5227], ["N", 0.5, 0.5, 0.5227], ["N", 0.6667, 0.8333, 0.5227], ["N", 0.5, 0.0, 0.5227], ["N", 0.6667, 0.3333, 0.5227], ["N", 0.8333, 0.6667, 0.5227], ["N", 0.8333, 0.1667, 0.5227], ["Ga", 0.0, 0.5, 0.4815], ["Ga", 0.1667, 0.8333, 0.4815], ["Ga", 0.0, 0.0, 0.4815], ["Ga", 0.1667, 0.3333, 0.4815], ["Ga", 0.3333, 0.6667, 0.4815], ["Ga", 0.3333, 0.1667, 0.4815], ["Ga", 0.5, 0.5, 0.4815], ["Ga", 0.6667, 0.8333, 0.4815], ["Ga", 0.5, 0.0, 0.4815], ["Ga", 0.6667, 0.3333, 0.4815], ["Ga", 0.8333, 0.6667, 0.4815], ["Ga", 0.8333, 0.1667, 0.4815], ["N", 0.1667, 0.6667, 0.468], ["N", 0.3333, 1.0, 0.468], ["N", 0.1667, 0.1667, 0.468], ["N", 0.3333, 0.5, 0.468], ["N", 0.5, 0.8333, 0.468], ["N", 0.5, 0.3333, 0.468], ["N", 0.6667, 0.6667, 0.468], ["N", 0.8333, 1.0, 0.468], ["N", 0.6667, 0.1667, 0.468], ["N", 0.8333, 0.5, 0.468], ["N", 0.0, 0.8333, 0.468], ["N", 1.0, 0.3333, 0.468], ["Ga", 0.1667, 0.6667, 0.4268], ["Ga", 0.3333, 1.0, 0.4268], ["Ga", 0.1667, 0.1667, 0.4268], ["Ga", 0.3333, 0.5, 0.4268], ["Ga", 0.5, 0.8333, 0.4268], ["Ga", 0.5, 0.3333, 0.4268], ["Ga", 0.6667, 0.6667, 0.4268], ["Ga", 0.8333, 1.0, 0.4268], ["Ga", 0.6667, 0.1667, 0.4268], ["Ga", 0.8333, 0.5, 0.4268], ["Ga", 0.0, 0.8333, 0.4268], ["Ga", 1.0, 0.3333, 0.4268], ["N", 0.0, 0.5, 0.4133], ["N", 0.1667, 0.8333, 0.4133], ["N", 0.0, 0.0, 0.4133], ["N", 0.1667, 0.3333, 0.4133], ["N", 0.3333, 0.6667, 0.4133], ["N", 0.3333, 0.1667, 0.4133], ["N", 0.5, 0.5, 0.4133], ["N", 0.6667, 0.8333, 0.4133], ["N", 0.5, 0.0, 0.4133], ["N", 0.6667, 0.3333, 0.4133], ["N", 0.8333, 0.6667, 0.4133], ["N", 0.8333, 0.1667, 0.4133], ["Ga", 0.0, 0.5, 0.3721], ["Ga", 0.1667, 0.8333, 0.3721], ["Ga", 0.0, 0.0, 0.3721], ["Ga", 0.1667, 0.3333, 0.3721], ["Ga", 0.3333, 0.6667, 0.3721], ["Ga", 0.3333, 0.1667, 0.3721], ["Ga", 0.5, 0.5, 0.3721], ["Ga", 0.6667, 0.8333, 0.3721], ["Ga", 0.5, 0.0, 0.3721], ["Ga", 0.6667, 0.3333, 0.3721], ["Ga", 0.8333, 0.6667, 0.3721], ["Ga", 0.8333, 0.1667, 0.3721], ["N", 0.1667, 0.6667, 0.3586], ["N", 0.3333, 1.0, 0.3586], ["N", 0.1667, 0.1667, 0.3586], ["N", 0.3333, 0.5, 0.3586], ["N", 0.5, 0.8333, 0.3586], ["N", 0.5, 0.3333, 0.3586], ["N", 0.6667, 0.6667, 0.3586], ["N", 0.8333, 1.0, 0.3586], ["N", 0.6667, 0.1667, 0.3586], ["N", 0.8333, 0.5, 0.3586], ["N", 0.0, 0.8333, 0.3586], ["N", 1.0, 0.3333, 0.3586], ["H", 0.3333, 1.0, 0.3371], ["H", 0.1667, 0.1667, 0.3371], ["H", 0.3333, 0.5, 0.3371], ["H", 0.5, 0.8333, 0.3371], ["H", 0.6667, 0.6667, 0.3371], ["H", 0.6667, 0.1667, 0.3371], ["H", 0.8333, 0.5, 0.3371], ["H", 0.0, 0.8333, 0.3371], ["H", 1.0, 0.3333, 0.3371], ["Ga", 0.003, 0.503, 0.0034], ["Ga", 0.1658, 0.8357, 0.0011], ["Ga", 0.9996, 0.9974, 0.9963], ["Ga", 0.162, 0.3308, 0.9995], ["Ga", 0.3318, 0.6648, 0.0009], ["Ga", 0.3359, 0.1697, 0.0005], ["Ga", 0.4943, 0.4971, 0.0003], ["Ga", 0.6665, 0.8381, 0.9993], ["Ga", 0.4992, 0.0015, 0.0023], ["Ga", 0.6662, 0.3358, 0.0005], ["Ga", 0.8324, 0.6652, 0.0071], ["Ga", 0.8317, 0.1759, 0.9972], ["N", 0.1684, 0.6695, 0.0149], ["N", 0.333, 0.0029, 0.0146], ["N", 0.1642, 0.1628, 0.012], ["N", 0.331, 0.4985, 0.0142], ["N", 0.4994, 0.8331, 0.0141], ["N", 0.4994, 0.3357, 0.0144], ["N", 0.6641, 0.6676, 0.012], ["N", 0.8353, 0.0067, 0.0108], ["N", 0.6663, 0.1682, 0.0136], ["N", 0.8347, 0.501, 0.0156], ["N", 0.9973, 0.8345, 0.0139], ["N", 0.9968, 0.3325, 0.0138], ["Ga", 0.1676, 0.6674, 0.0554], ["Ga", 0.3336, 0.0009, 0.0553], ["Ga", 0.1662, 0.166, 0.0538], ["Ga", 0.3325, 0.4995, 0.0549], ["Ga", 0.4997, 0.833, 0.055], ["Ga", 0.4997, 0.3333, 0.055], ["Ga", 0.6644, 0.6667, 0.0551], ["Ga", 0.8346, 0.0021, 0.0532], ["Ga", 0.6676, 0.1669, 0.0547], ["Ga", 0.8333, 0.4987, 0.0564], ["Ga", 0.0016, 0.8357, 0.0554], ["Ga", 0.9995, 0.332, 0.0548], ["N", 0.0, 0.5, 0.0682], ["N", 0.1667, 0.8333, 0.0682], ["N", 0.0, 0.0, 0.0682], ["N", 0.1667, 0.3333, 0.0682], ["N", 0.3333, 0.6667, 0.0682], ["N", 0.3333, 0.1667, 0.0682], ["N", 0.5, 0.5, 0.0682], ["N", 0.6667, 0.8333, 0.0682], ["N", 0.5, 0.0, 0.0682], ["N", 0.6667, 0.3333, 0.0682], ["N", 0.8333, 0.6667, 0.0682], ["N", 0.8333, 0.1667, 0.0682], ["Ga", 0.0, 0.5, 0.1094], ["Ga", 0.1667, 0.8333, 0.1094], ["Ga", 0.0, 0.0, 0.1094], ["Ga", 0.1667, 0.3333, 0.1094], ["Ga", 0.3333, 0.6667, 0.1094], ["Ga", 0.3333, 0.1667, 0.1094], ["Ga", 0.5, 0.5, 0.1094], ["Ga", 0.6667, 0.8333, 0.1094], ["Ga", 0.5, 0.0, 0.1094], ["Ga", 0.6667, 0.3333, 0.1094], ["Ga", 0.8333, 0.6667, 0.1094], ["Ga", 0.8333, 0.1667, 0.1094], ["N", 0.1667, 0.6667, 0.1229], ["N", 0.3333, 1.0, 0.1229], ["N", 0.1667, 0.1667, 0.1229], ["N", 0.3333, 0.5, 0.1229], ["N", 0.5, 0.8333, 0.1229], ["N", 0.5, 0.3333, 0.1229], ["N", 0.6667, 0.6667, 0.1229], ["N", 0.8333, 1.0, 0.1229], ["N", 0.6667, 0.1667, 0.1229], ["N", 0.8333, 0.5, 0.1229], ["N", 0.0, 0.8333, 0.1229], ["N", 1.0, 0.3333, 0.1229], ["Ga", 0.1667, 0.6667, 0.1641], ["Ga", 0.3333, 1.0, 0.1641], ["Ga", 0.1667, 0.1667, 0.1641], ["Ga", 0.3333, 0.5, 0.1641], ["Ga", 0.5, 0.8333, 0.1641], ["Ga", 0.5, 0.3333, 0.1641], ["Ga", 0.6667, 0.6667, 0.1641], ["Ga", 0.8333, 1.0, 0.1641], ["Ga", 0.6667, 0.1667, 0.1641], ["Ga", 0.8333, 0.5, 0.1641], ["Ga", 0.0, 0.8333, 0.1641], ["Ga", 1.0, 0.3333, 0.1641], ["N", 0.0, 0.5, 0.1776], ["N", 0.1667, 0.8333, 0.1776], ["N", 0.0, 0.0, 0.1776], ["N", 0.1667, 0.3333, 0.1776], ["N", 0.3333, 0.6667, 0.1776], ["N", 0.3333, 0.1667, 0.1776], ["N", 0.5, 0.5, 0.1776], ["N", 0.6667, 0.8333, 0.1776], ["N", 0.5, 0.0, 0.1776], ["N", 0.6667, 0.3333, 0.1776], ["N", 0.8333, 0.6667, 0.1776], ["N", 0.8333, 0.1667, 0.1776], ["Ga", 0.0, 0.5, 0.2188], ["Ga", 0.1667, 0.8333, 0.2188], ["Ga", 0.0, 0.0, 0.2188], ["Ga", 0.1667, 0.3333, 0.2188], ["Ga", 0.3333, 0.6667, 0.2188], ["Ga", 0.3333, 0.1667, 0.2188], ["Ga", 0.5, 0.5, 0.2188], ["Ga", 0.6667, 0.8333, 0.2188], ["Ga", 0.5, 0.0, 0.2188], ["Ga", 0.6667, 0.3333, 0.2188], ["Ga", 0.8333, 0.6667, 0.2188], ["Ga", 0.8333, 0.1667, 0.2188], ["N", 0.1667, 0.6667, 0.2323], ["N", 0.3333, 1.0, 0.2323], ["N", 0.1667, 0.1667, 0.2323], ["N", 0.3333, 0.5, 0.2323], ["N", 0.5, 0.8333, 0.2323], ["N", 0.5, 0.3333, 0.2323], ["N", 0.6667, 0.6667, 0.2323], ["N", 0.8333, 1.0, 0.2323], ["N", 0.6667, 0.1667, 0.2323], ["N", 0.8333, 0.5, 0.2323], ["N", 0.0, 0.8333, 0.2323], ["N", 1.0, 0.3333, 0.2323], ["H", 0.3333, 1.0, 0.2537], ["H", 0.1667, 0.1667, 0.2537], ["H", 0.3333, 0.5, 0.2537], ["H", 0.5, 0.8333, 0.2537], ["H", 0.6667, 0.6667, 0.2537], ["H", 0.6667, 0.1667, 0.2537], ["H", 0.8333, 0.5, 0.2537], ["H", 0.0, 0.8333, 0.2537], ["H", 1.0, 0.3333, 0.2537], ["N", 0.0094, 0.5091, 0.6327], ["O", 0.54, 0.6595, 0.6726], ["N", 0.7334, 0.1741, 0.7656], ["O", 0.4805, 0.9826, 0.9625], ["N", 0.3544, 0.5273, 0.8448], ["Nd", 0.7915, 0.7601, 0.8628], ["Nd", 0.5143, 0.1312, 0.8272], ["Al", 0.06, 0.5619, 0.7536], ["O", 0.9837, 0.8416, 0.6916], ["O", 0.4674, 0.9968, 0.6312], ["O", 0.2984, 0.758, 0.8674], ["O", 0.7919, 0.1028, 0.8882], ["Al", 0.3904, 0.5642, 0.6936], ["Al", 0.5203, 0.3475, 0.9476], ["N", 0.2531, 0.6577, 0.7654], ["O", 0.8071, 0.6602, 0.9079], ["O", 0.7504, 0.4093, 0.7379], ["Al", 0.6249, 0.8691, 0.8048], ["O", 0.9971, 0.2213, 0.7962], ["O", 0.9657, 0.0021, 0.7587], ["O", 0.022, 0.1268, 0.6822], ["O", 0.7494, 0.2988, 0.8134], ["Nd", 0.8098, 0.8539, 0.6666], ["O", 0.6456, 0.8496, 0.9608], ["Nd", 0.2585, 0.7729, 0.7077], ["O", 0.2363, 0.1701, 0.7771], ["O", 0.0054, 0.522, 0.9638], ["O", 0.3888, 0.253, 0.8348], ["Nd", 0.5476, 0.4322, 0.7341], ["O", 0.1776, 0.1829, 0.8712], ["Al", 0.908, 0.6808, 0.7093], ["Al", 0.7457, 0.3635, 0.7749], ["Al", 0.7285, 0.4834, 0.8982], ["N", 0.5065, 0.983, 0.7211], ["Al", 0.4246, 0.7118, 0.8491], ["O", 0.6987, 0.3711, 0.6329], ["O", 0.7461, 0.9404, 0.7065], ["Al", 0.3794, 0.1466, 0.7706], ["Nd", 0.1348, 0.5125, 0.8883], ["O", 0.807, 0.2447, 0.6944], ["Nd", 0.9014, 0.5259, 0.829], ["O", 0.1289, 0.6746, 0.9157], ["Al", 0.8642, 0.5271, 0.6457], ["O", 0.9806, 0.9654, 0.958], ["Al", 0.1782, 0.8021, 0.8475], ["O", 0.1921, 0.7479, 0.6625], ["Al", 0.3123, 0.4834, 0.9479], ["O", 0.4419, 0.7977, 0.8155], ["O", 0.7029, 0.5052, 0.8606], ["Nd", 0.8879, 0.1659, 0.7293], ["Al", 0.5566, 0.0212, 0.7598], ["O", 0.1637, 0.7202, 0.8153], ["Al", 0.1815, 0.5932, 0.6495], ["O", 0.0604, 0.0414, 0.8226], ["Al", 0.8466, 0.3884, 0.9486], ["Nd", 0.1405, 0.0645, 0.7151], ["O", 0.8654, 0.5362, 0.685], ["Al", 0.5009, 0.6719, 0.6379], ["O", 0.9191, 0.9398, 0.8929], ["O", 0.5065, 0.5264, 0.6248], ["N", 0.5508, 0.3468, 0.9099], ["O", 0.9573, 0.469, 0.7826], ["Al", 0.4272, 0.6688, 0.7587], ["Nd", 0.8406, 0.0134, 0.9316], ["O", 0.4459, 0.6948, 0.7206], ["O", 0.1703, 0.3187, 0.6314], ["Nd", 0.1765, 0.4688, 0.8075], ["Al", 0.3088, 0.8045, 0.7916], ["O", 0.5434, 0.2957, 0.7807], ["Al", 0.0266, 0.172, 0.6459], ["O", 0.5001, 0.8747, 0.9144], ["O", 0.007, 0.4313, 0.7272], ["O", 0.6503, 0.828, 0.6279], ["N", 0.5867, 0.8595, 0.7648], ["Nd", 0.622, 0.1674, 0.9131], ["Al", 0.3937, 0.9051, 0.8911], ["N", 0.1759, 0.8386, 0.9621], ["O", 0.38, 0.4036, 0.6995], ["Nd", 0.0367, 0.8321, 0.9164], ["O", 0.3374, 0.6532, 0.6276], ["Al", 0.064, 0.1037, 0.788], ["O", 0.7629, 0.547, 0.7904], ["O", 0.2959, 0.4713, 0.9113], ["N", 0.3267, 0.6587, 0.96], ["O", 0.8655, 0.1567, 0.6321], ["O", 0.3923, 0.1743, 0.7342], ["Nd", 0.9737, 0.1649, 0.8541], ["Al", 0.5875, 0.8725, 0.7233], ["Nd", 0.7919, 0.7574, 0.7681], ["O", 0.8514, 0.6725, 0.6327], ["O", 0.163, 0.344, 0.9618], ["N", 0.4771, 0.5432, 0.7694], ["O", 0.5932, 0.8111, 0.8642], ["Al", 0.4839, 0.827, 0.9491], ["O", 0.2425, 0.5614, 0.6815], ["Al", 0.4499, 0.1036, 0.7072], ["O", 0.8297, 0.2156, 0.9573], ["Nd", 0.4582, 0.3491, 0.6562], ["Nd", 0.6687, 0.1531, 0.6554], ["N", 0.7297, 0.0363, 0.8254], ["Nd", 0.5329, 0.4798, 0.8106], ["Al", 0.1654, 0.6731, 0.9513], ["O", 0.5557, 0.2468, 0.6853], ["O", 0.0128, 0.7342, 0.8624], ["O", 0.0078, 0.0085, 0.6311], ["Al", 0.2188, 0.1077, 0.8423], ["O", 0.6932, 0.7558, 0.8124], ["N", 0.532, 0.048, 0.8707], ["Al", 0.8517, 0.4046, 0.7097], ["O", 0.8348, 0.4044, 0.911], ["O", 0.325, 0.9866, 0.9133], ["Al", 0.3316, 0.9966, 0.9502], ["O", 0.0329, 0.6899, 0.7345], ["Nd", 0.3927, 0.3793, 0.8795], ["Al", 0.6593, 0.9953, 0.8628], ["O", 0.2659, 0.9806, 0.8461], ["N", 0.2769, 0.9976, 0.691], ["O", 0.3354, 0.1672, 0.6281], ["N", 0.3997, 0.9939, 0.7819], ["N", 0.6824, 0.3672, 0.9623], ["O", 0.3777, 0.1711, 0.9612], ["N", 0.0267, 0.4052, 0.8463], ["Al", 0.8143, 0.1863, 0.8], ["O", 0.7542, 0.6623, 0.7242], ["Nd", 0.2044, 0.9402, 0.6463], ["O", 0.4611, 0.4648, 0.9608]]}, "structure_after_r2scan": {"lattice_angstrom": [[9.567, 5.524, 0.0], [-9.567, 5.524, 0.0], [0.0, 0.0, 47.487]], "sites_fractional": [["Ga", 0.0015, 0.4953, 0.5939], ["Ga", 0.1698, 0.8304, 0.5824], ["Ga", 0.0004, 0.0023, 0.5918], ["Ga", 0.1717, 0.3319, 0.5931], ["Ga", 0.3359, 0.6652, 0.5886], ["Ga", 0.3305, 0.1596, 0.5912], ["Ga", 0.5035, 0.4997, 0.5889], ["Ga", 0.6707, 0.8346, 0.5894], ["Ga", 0.5039, 0.9975, 0.5936], ["Ga", 0.6749, 0.3398, 0.5924], ["Ga", 0.8375, 0.6674, 0.5936], ["Ga", 0.8409, 0.1671, 0.5934], ["N", 0.1676, 0.6624, 0.5767], ["N", 0.3384, 0.998, 0.5769], ["N", 0.1676, 0.1647, 0.5773], ["N", 0.3341, 0.4965, 0.5766], ["N", 0.5022, 0.8333, 0.5768], ["N", 0.5018, 0.3291, 0.5786], ["N", 0.6736, 0.6667, 0.5771], ["N", 0.8359, 0.0012, 0.5772], ["N", 0.6732, 0.1697, 0.5796], ["N", 0.8391, 0.5037, 0.5778], ["N", 0.0026, 0.8351, 0.5782], ["N", 0.0052, 0.3322, 0.5783], ["Ga", 0.166, 0.6632, 0.5353], ["Ga", 0.3367, 0.0022, 0.5356], ["Ga", 0.1666, 0.1671, 0.5367], ["Ga", 0.3324, 0.4981, 0.536], ["Ga", 0.5006, 0.8342, 0.5362], ["Ga", 0.5009, 0.3326, 0.5368], ["Ga", 0.6681, 0.6668, 0.5363], ["Ga", 0.8337, 0.0012, 0.5364], ["Ga", 0.6686, 0.1677, 0.5377], ["Ga", 0.8342, 0.5006, 0.5371], ["Ga", 0.9975, 0.8335, 0.536], ["Ga", 0.0007, 0.3328, 0.5374], ["N", 0.0, 0.5, 0.5227], ["N", 0.1667, 0.8333, 0.5227], ["N", 0.0, 0.0, 0.5227], ["N", 0.1667, 0.3333, 0.5227], ["N", 0.3333, 0.6667, 0.5227], ["N", 0.3333, 0.1667, 0.5227], ["N", 0.5, 0.5, 0.5227], ["N", 0.6667, 0.8333, 0.5227], ["N", 0.5, 0.0, 0.5227], ["N", 0.6667, 0.3333, 0.5227], ["N", 0.8333, 0.6667, 0.5227], ["N", 0.8333, 0.1667, 0.5227], ["Ga", 0.0, 0.5, 0.4815], ["Ga", 0.1667, 0.8333, 0.4815], ["Ga", 0.0, 0.0, 0.4815], ["Ga", 0.1667, 0.3333, 0.4815], ["Ga", 0.3333, 0.6667, 0.4815], ["Ga", 0.3333, 0.1667, 0.4815], ["Ga", 0.5, 0.5, 0.4815], ["Ga", 0.6667, 0.8333, 0.4815], ["Ga", 0.5, 0.0, 0.4815], ["Ga", 0.6667, 0.3333, 0.4815], ["Ga", 0.8333, 0.6667, 0.4815], ["Ga", 0.8333, 0.1667, 0.4815], ["N", 0.1667, 0.6667, 0.468], ["N", 0.3333, 1.0, 0.468], ["N", 0.1667, 0.1667, 0.468], ["N", 0.3333, 0.5, 0.468], ["N", 0.5, 0.8333, 0.468], ["N", 0.5, 0.3333, 0.468], ["N", 0.6667, 0.6667, 0.468], ["N", 0.8333, 1.0, 0.468], ["N", 0.6667, 0.1667, 0.468], ["N", 0.8333, 0.5, 0.468], ["N", 0.0, 0.8333, 0.468], ["N", 1.0, 0.3333, 0.468], ["Ga", 0.1667, 0.6667, 0.4268], ["Ga", 0.3333, 1.0, 0.4268], ["Ga", 0.1667, 0.1667, 0.4268], ["Ga", 0.3333, 0.5, 0.4268], ["Ga", 0.5, 0.8333, 0.4268], ["Ga", 0.5, 0.3333, 0.4268], ["Ga", 0.6667, 0.6667, 0.4268], ["Ga", 0.8333, 1.0, 0.4268], ["Ga", 0.6667, 0.1667, 0.4268], ["Ga", 0.8333, 0.5, 0.4268], ["Ga", 0.0, 0.8333, 0.4268], ["Ga", 1.0, 0.3333, 0.4268], ["N", 0.0, 0.5, 0.4133], ["N", 0.1667, 0.8333, 0.4133], ["N", 0.0, 0.0, 0.4133], ["N", 0.1667, 0.3333, 0.4133], ["N", 0.3333, 0.6667, 0.4133], ["N", 0.3333, 0.1667, 0.4133], ["N", 0.5, 0.5, 0.4133], ["N", 0.6667, 0.8333, 0.4133], ["N", 0.5, 0.0, 0.4133], ["N", 0.6667, 0.3333, 0.4133], ["N", 0.8333, 0.6667, 0.4133], ["N", 0.8333, 0.1667, 0.4133], ["Ga", 0.0, 0.5, 0.3721], ["Ga", 0.1667, 0.8333, 0.3721], ["Ga", 0.0, 0.0, 0.3721], ["Ga", 0.1667, 0.3333, 0.3721], ["Ga", 0.3333, 0.6667, 0.3721], ["Ga", 0.3333, 0.1667, 0.3721], ["Ga", 0.5, 0.5, 0.3721], ["Ga", 0.6667, 0.8333, 0.3721], ["Ga", 0.5, 0.0, 0.3721], ["Ga", 0.6667, 0.3333, 0.3721], ["Ga", 0.8333, 0.6667, 0.3721], ["Ga", 0.8333, 0.1667, 0.3721], ["N", 0.1667, 0.6667, 0.3586], ["N", 0.3333, 1.0, 0.3586], ["N", 0.1667, 0.1667, 0.3586], ["N", 0.3333, 0.5, 0.3586], ["N", 0.5, 0.8333, 0.3586], ["N", 0.5, 0.3333, 0.3586], ["N", 0.6667, 0.6667, 0.3586], ["N", 0.8333, 1.0, 0.3586], ["N", 0.6667, 0.1667, 0.3586], ["N", 0.8333, 0.5, 0.3586], ["N", 0.0, 0.8333, 0.3586], ["N", 1.0, 0.3333, 0.3586], ["H", 0.3333, 1.0, 0.3371], ["H", 0.1667, 0.1667, 0.3371], ["H", 0.3333, 0.5, 0.3371], ["H", 0.5, 0.8333, 0.3371], ["H", 0.6667, 0.6667, 0.3371], ["H", 0.6667, 0.1667, 0.3371], ["H", 0.8333, 0.5, 0.3371], ["H", 0.0, 0.8333, 0.3371], ["H", 1.0, 0.3333, 0.3371], ["Ga", 0.9996, 0.502, 0.0023], ["Ga", 0.1617, 0.8338, 0.9999], ["Ga", 0.9958, 0.9967, 0.9953], ["Ga", 0.1601, 0.3311, 0.9991], ["Ga", 0.3283, 0.6643, 0.9998], ["Ga", 0.3326, 0.1691, 1.0], ["Ga", 0.4916, 0.4967, 0.9997], ["Ga", 0.6635, 0.8389, 0.9983], ["Ga", 0.4956, 0.0015, 0.0014], ["Ga", 0.6623, 0.335, 0.9996], ["Ga", 0.8297, 0.6648, 0.006], ["Ga", 0.829, 0.1755, 0.9961], ["N", 0.1652, 0.6684, 0.0144], ["N", 0.3293, 0.0017, 0.0142], ["N", 0.1613, 0.1624, 0.0117], ["N", 0.3292, 0.4994, 0.014], ["N", 0.4963, 0.8331, 0.0135], ["N", 0.4964, 0.3353, 0.0141], ["N", 0.6617, 0.6681, 0.0115], ["N", 0.8324, 0.0064, 0.0105], ["N", 0.6636, 0.1675, 0.0131], ["N", 0.8317, 0.5003, 0.0151], ["N", 0.9947, 0.8344, 0.0136], ["N", 0.9942, 0.3321, 0.0134], ["Ga", 0.1672, 0.6673, 0.0549], ["Ga", 0.3331, 0.0006, 0.0548], ["Ga", 0.1657, 0.1658, 0.0535], ["Ga", 0.3323, 0.4998, 0.0545], ["Ga", 0.4992, 0.8331, 0.0545], ["Ga", 0.4994, 0.3332, 0.0547], ["Ga", 0.6642, 0.6669, 0.0547], ["Ga", 0.8342, 0.0022, 0.0528], ["Ga", 0.6672, 0.1667, 0.0542], ["Ga", 0.8331, 0.4988, 0.0558], ["Ga", 0.0011, 0.8356, 0.0549], ["Ga", 0.9989, 0.332, 0.0543], ["N", 0.0, 0.5, 0.0682], ["N", 0.1667, 0.8333, 0.0682], ["N", 0.0, 0.0, 0.0682], ["N", 0.1667, 0.3333, 0.0682], ["N", 0.3333, 0.6667, 0.0682], ["N", 0.3333, 0.1667, 0.0682], ["N", 0.5, 0.5, 0.0682], ["N", 0.6667, 0.8333, 0.0682], ["N", 0.5, 0.0, 0.0682], ["N", 0.6667, 0.3333, 0.0682], ["N", 0.8333, 0.6667, 0.0682], ["N", 0.8333, 0.1667, 0.0682], ["Ga", 0.0, 0.5, 0.1094], ["Ga", 0.1667, 0.8333, 0.1094], ["Ga", 0.0, 0.0, 0.1094], ["Ga", 0.1667, 0.3333, 0.1094], ["Ga", 0.3333, 0.6667, 0.1094], ["Ga", 0.3333, 0.1667, 0.1094], ["Ga", 0.5, 0.5, 0.1094], ["Ga", 0.6667, 0.8333, 0.1094], ["Ga", 0.5, 0.0, 0.1094], ["Ga", 0.6667, 0.3333, 0.1094], ["Ga", 0.8333, 0.6667, 0.1094], ["Ga", 0.8333, 0.1667, 0.1094], ["N", 0.1667, 0.6667, 0.1229], ["N", 0.3333, 1.0, 0.1229], ["N", 0.1667, 0.1667, 0.1229], ["N", 0.3333, 0.5, 0.1229], ["N", 0.5, 0.8333, 0.1229], ["N", 0.5, 0.3333, 0.1229], ["N", 0.6667, 0.6667, 0.1229], ["N", 0.8333, 1.0, 0.1229], ["N", 0.6667, 0.1667, 0.1229], ["N", 0.8333, 0.5, 0.1229], ["N", 0.0, 0.8333, 0.1229], ["N", 1.0, 0.3333, 0.1229], ["Ga", 0.1667, 0.6667, 0.1641], ["Ga", 0.3333, 1.0, 0.1641], ["Ga", 0.1667, 0.1667, 0.1641], ["Ga", 0.3333, 0.5, 0.1641], ["Ga", 0.5, 0.8333, 0.1641], ["Ga", 0.5, 0.3333, 0.1641], ["Ga", 0.6667, 0.6667, 0.1641], ["Ga", 0.8333, 1.0, 0.1641], ["Ga", 0.6667, 0.1667, 0.1641], ["Ga", 0.8333, 0.5, 0.1641], ["Ga", 0.0, 0.8333, 0.1641], ["Ga", 1.0, 0.3333, 0.1641], ["N", 0.0, 0.5, 0.1776], ["N", 0.1667, 0.8333, 0.1776], ["N", 0.0, 0.0, 0.1776], ["N", 0.1667, 0.3333, 0.1776], ["N", 0.3333, 0.6667, 0.1776], ["N", 0.3333, 0.1667, 0.1776], ["N", 0.5, 0.5, 0.1776], ["N", 0.6667, 0.8333, 0.1776], ["N", 0.5, 0.0, 0.1776], ["N", 0.6667, 0.3333, 0.1776], ["N", 0.8333, 0.6667, 0.1776], ["N", 0.8333, 0.1667, 0.1776], ["Ga", 0.0, 0.5, 0.2188], ["Ga", 0.1667, 0.8333, 0.2188], ["Ga", 0.0, 0.0, 0.2188], ["Ga", 0.1667, 0.3333, 0.2188], ["Ga", 0.3333, 0.6667, 0.2188], ["Ga", 0.3333, 0.1667, 0.2188], ["Ga", 0.5, 0.5, 0.2188], ["Ga", 0.6667, 0.8333, 0.2188], ["Ga", 0.5, 0.0, 0.2188], ["Ga", 0.6667, 0.3333, 0.2188], ["Ga", 0.8333, 0.6667, 0.2188], ["Ga", 0.8333, 0.1667, 0.2188], ["N", 0.1667, 0.6667, 0.2323], ["N", 0.3333, 1.0, 0.2323], ["N", 0.1667, 0.1667, 0.2323], ["N", 0.3333, 0.5, 0.2323], ["N", 0.5, 0.8333, 0.2323], ["N", 0.5, 0.3333, 0.2323], ["N", 0.6667, 0.6667, 0.2323], ["N", 0.8333, 1.0, 0.2323], ["N", 0.6667, 0.1667, 0.2323], ["N", 0.8333, 0.5, 0.2323], ["N", 0.0, 0.8333, 0.2323], ["N", 1.0, 0.3333, 0.2323], ["H", 0.3333, 1.0, 0.2537], ["H", 0.1667, 0.1667, 0.2537], ["H", 0.3333, 0.5, 0.2537], ["H", 0.5, 0.8333, 0.2537], ["H", 0.6667, 0.6667, 0.2537], ["H", 0.6667, 0.1667, 0.2537], ["H", 0.8333, 0.5, 0.2537], ["H", 0.0, 0.8333, 0.2537], ["H", 1.0, 0.3333, 0.2537], ["N", 0.0096, 0.5057, 0.6327], ["O", 0.5381, 0.68, 0.6739], ["N", 0.7187, 0.1803, 0.7663], ["O", 0.4706, 0.9817, 0.9618], ["N", 0.3409, 0.5355, 0.8445], ["Nd", 0.7811, 0.7616, 0.8626], ["Nd", 0.5005, 0.1357, 0.8264], ["Al", 0.0532, 0.5643, 0.7541], ["O", 0.9638, 0.8344, 0.6902], ["O", 0.5081, 0.0028, 0.6311], ["O", 0.292, 0.7677, 0.866], ["O", 0.7841, 0.1049, 0.8884], ["Al", 0.3872, 0.5749, 0.6941], ["Al", 0.5124, 0.3458, 0.9464], ["N", 0.2445, 0.658, 0.7666], ["O", 0.7976, 0.6588, 0.908], ["O", 0.744, 0.4165, 0.7378], ["Al", 0.6211, 0.8791, 0.8048], ["O", 0.9864, 0.228, 0.7933], ["O", 0.9389, 0.9926, 0.7596], ["O", 0.0227, 0.1208, 0.682], ["O", 0.7331, 0.306, 0.8137], ["Nd", 0.7901, 0.8612, 0.6695], ["O", 0.6407, 0.8538, 0.9598], ["Nd", 0.2512, 0.7759, 0.7067], ["O", 0.2104, 0.1578, 0.7738], ["O", 0.9981, 0.5185, 0.9629], ["O", 0.3789, 0.2599, 0.833], ["Nd", 0.5384, 0.431, 0.7332], ["O", 0.1715, 0.1966, 0.8702], ["Al", 0.8951, 0.6753, 0.7086], ["Al", 0.7336, 0.3719, 0.7752], ["Al", 0.716, 0.4831, 0.8976], ["N", 0.4882, 0.9846, 0.7215], ["Al", 0.422, 0.7223, 0.8477], ["O", 0.7033, 0.3757, 0.6319], ["O", 0.7363, 0.9475, 0.7082], ["Al", 0.3648, 0.1501, 0.77], ["Nd", 0.1563, 0.5281, 0.8838], ["O", 0.7956, 0.2399, 0.6972], ["Nd", 0.8922, 0.5302, 0.829], ["O", 0.117, 0.6664, 0.9137], ["Al", 0.8665, 0.5281, 0.6458], ["O", 0.9729, 0.9644, 0.9572], ["Al", 0.1669, 0.8096, 0.8469], ["O", 0.1927, 0.7567, 0.6599], ["Al", 0.3095, 0.4839, 0.9469], ["O", 0.4386, 0.8123, 0.8154], ["O", 0.6918, 0.5138, 0.8598], ["Nd", 0.8732, 0.1662, 0.7337], ["Al", 0.5427, 0.0265, 0.7601], ["O", 0.152, 0.7219, 0.8155], ["Al", 0.1814, 0.6, 0.6492], ["O", 0.0496, 0.0536, 0.8229], ["Al", 0.8392, 0.3857, 0.9472], ["Nd", 0.1233, 0.0592, 0.7185], ["O", 0.863, 0.5313, 0.6849], ["Al", 0.4998, 0.6672, 0.6386], ["O", 0.9116, 0.9389, 0.8929], ["O", 0.4977, 0.5131, 0.6275], ["N", 0.538, 0.3454, 0.9085], ["O", 0.9481, 0.4762, 0.7834], ["Al", 0.4195, 0.6742, 0.7591], ["Nd", 0.8316, 0.0103, 0.9303], ["O", 0.4331, 0.7023, 0.7212], ["O", 0.1722, 0.306, 0.6318], ["Nd", 0.1599, 0.4702, 0.8074], ["Al", 0.2988, 0.8084, 0.7919], ["O", 0.5282, 0.3028, 0.7797], ["Al", 0.018, 0.168, 0.6463], ["O", 0.4923, 0.8805, 0.9135], ["O", 0.998, 0.4244, 0.7297], ["O", 0.6537, 0.814, 0.6274], ["N", 0.5785, 0.8664, 0.7649], ["Nd", 0.6154, 0.1696, 0.9119], ["Al", 0.3868, 0.9117, 0.89], ["N", 0.1662, 0.8333, 0.9608], ["O", 0.3794, 0.4147, 0.6985], ["Nd", 0.0234, 0.825, 0.9154], ["O", 0.3369, 0.6489, 0.6277], ["Al", 0.044, 0.1009, 0.7876], ["O", 0.7516, 0.5514, 0.7904], ["O", 0.2948, 0.4705, 0.9104], ["N", 0.3217, 0.6588, 0.9588], ["O", 0.8615, 0.1606, 0.6328], ["O", 0.3796, 0.1803, 0.7335], ["Nd", 0.9622, 0.1713, 0.8544], ["Al", 0.5744, 0.8797, 0.7236], ["Nd", 0.759, 0.7521, 0.7663], ["O", 0.8665, 0.6793, 0.6325], ["O", 0.1622, 0.3461, 0.9617], ["N", 0.485, 0.5572, 0.7673], ["O", 0.5886, 0.8184, 0.8637], ["Al", 0.4777, 0.8295, 0.9479], ["O", 0.2373, 0.5682, 0.6817], ["Al", 0.4296, 0.1018, 0.7067], ["O", 0.825, 0.2126, 0.9561], ["Nd", 0.4091, 0.3209, 0.6564], ["Nd", 0.6719, 0.1763, 0.6561], ["N", 0.7286, 0.0462, 0.8255], ["Nd", 0.5293, 0.4872, 0.8093], ["Al", 0.1564, 0.6683, 0.949], ["O", 0.5295, 0.2416, 0.6835], ["O", 0.9999, 0.7412, 0.8612], ["O", 0.9861, 0.0017, 0.6309], ["Al", 0.2086, 0.1165, 0.8419], ["O", 0.6813, 0.7585, 0.8129], ["N", 0.5248, 0.0551, 0.8697], ["Al", 0.8476, 0.4033, 0.7111], ["O", 0.8169, 0.3992, 0.9101], ["O", 0.3113, 0.9846, 0.9123], ["Al", 0.3205, 0.9944, 0.949], ["O", 0.0287, 0.6875, 0.7323], ["Nd", 0.387, 0.383, 0.8778], ["Al", 0.653, 0.0022, 0.8624], ["O", 0.2549, 0.9882, 0.8453], ["N", 0.2511, 0.9899, 0.6938], ["O", 0.3079, 0.1283, 0.6291], ["N", 0.3867, 0.9994, 0.7823], ["N", 0.6751, 0.365, 0.9614], ["O", 0.3691, 0.169, 0.9607], ["N", 0.0122, 0.4059, 0.8461], ["Al", 0.8049, 0.1977, 0.8006], ["O", 0.7399, 0.6578, 0.7224], ["Nd", 0.1407, 0.9208, 0.6519], ["O", 0.4574, 0.4656, 0.9605]]}, "definitions": "The barrier for holes is the channel's valence edge less the insulator's, and that for electrons is the insulator's conduction edge less the channel's. By our own rule, the glass's valence edge passes over one filled level for every 20 anions, which in oxides usually puts it 0.2 to 0.7 eV under the highest, and with nitrogen can put it further. Its conduction edge passes over up to as many empty levels that are spread over fewer than ten atoms.", "run_times": ["r²SCAN and HSE06 on the channel's crystal in our DFT code (4 atoms): 11 s on 16 vCPUs (Intel Xeon).", "melt, quench and vibrations of the glass with PET-MAD, 6 runs (111 atoms): 2,066 to 3,667 s each on 4 vCPUs (AMD EPYC).", "r²SCAN relaxation of the glass in our DFT code, 6 runs (111 atoms): 195 to 579 s each on 16 vCPUs (AMD EPYC, Intel Xeon).", "levels of the glass in our DFT code, once with HSE06 and twice with dielectric-dependent PBE0, 6 runs (111 atoms): 138 to 622 s each on 16 vCPUs (AMD EPYC, Intel Xeon).", "melt and quench of the insulator on the channel with PET-MAD, 10 runs (294 atoms): 1,301 to 6,378 s each on 16 vCPUs (AMD EPYC).", "r²SCAN relaxation of the stack in our DFT code, 10 runs (384 atoms): 486 to 2,043 s each on 16 vCPUs (AMD EPYC, Intel Xeon)."]}